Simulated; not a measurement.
{"formula": "Pd8Pt2Sn", "space_group": "C2/m", "property": "plasma frequency and Fermi velocity", "method": {"name": "r²SCAN", "program": "The DFT code and BoltzTraP2 26.3.1", "known_error": "In our tests on 28 metals, its plasma frequencies missed the measured ones by 13% in the median and were mostly too high, most of all in the magnets Fe and FeSn, at 1.7 and 2.6 times the measured."}, "notes": ["The sums over the Fermi surface are at 300 K, without spin–orbit coupling. The plasma frequency is Drude's, unscreened. All electrons are taken to have one mean free path λ, which isn't calculated. Correlations that make electrons heavier are left out."], "caution": "Some of these results are doubtful; see the notes after them.", "structure": {"cell": {"a": 14.227, "b": 3.96, "c": 6.182, "beta": 104.65}, "sites": [["Pd", "4i", 0.091, 0, 0.4523], ["Pd", "4i", 0.1827, 0, 0.9077], ["Pd", "4i", 0.3637, 0, 0.8195], ["Pd", "4i", 0.4539, 0, 0.2734], ["Pt", "4i", 0.2738, 0, 0.3673], ["Sn", "2a", 0, 0, 0]], "relaxed_in": "r²SCAN", "starting_structure": "a calculated one from the Alexandria database"}, "values": {"plasma_frequency_eV": 3.86, "rms_fermi_velocity_1e5_m_per_s": 2.79, "resistivity_times_mean_free_path_1e-16_ohm_m2": 11.4, "lowest_plasma_frequency_eV": 3.55, "highest_plasma_frequency_eV": 4.05, "resistivity_times_mean_free_path_along_best_axis_1e-16_ohm_m2": 10.4, "resistivity_times_mean_free_path_along_worst_axis_1e-16_ohm_m2": 13.1}, "ground_state": {"method": "r²SCAN", "program": "dft", "energy_above_hull_meV_per_atom": 2, "magnetic_order": "none"}, "notes_on_the_results": {"notes": ["The plasma frequency is 4.05 eV along b, 3.95 at 21° from the normal to the ab plane and 3.55 along [10−1], with a root mean square of 3.86. On their own k-mesh, these sums have 1.12 states per eV and atom at the Fermi level.", "The resistivity times λ is 10.4 × 10⁻¹⁶ Ω m² along b, 11.0 at 21° from the normal to the ab plane and 13.1 along [10−1], with a harmonic mean of 11.4.", "A check of the slopes at some points suggests that the interpolation makes the plasma frequency about 4% too low."]}, "run_times": {"this_property": ["r²SCAN single point with band energies, 40 runs (11 atoms, 280 k-points): from 14 s (bands at 128 k-points) to 41 s (bands at 857 k-points) on 16 vCPUs, summing to 18 min.", "BoltzTraP2, band interpolation and Boltzmann transport, 4 runs (11 atoms): from 4 s (9 bands, 128 irreducible k-points) to 55 s (10 bands, 2,691 irreducible k-points) on 4 vCPUs (AMD EPYC), summing to 80 s.", "BoltzTraP2, band interpolation and Boltzmann transport, 2 runs (11 atoms, 10 bands): 2.6 min (7,454 irreducible k-points) and 14 min (15,425 irreducible k-points) on 32 vCPUs.", "Together these used 14 vCPU-hours."]}}